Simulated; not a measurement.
{"formula": "AgCrS2", "space_group": "R3m", "property": "magnetocrystalline anisotropy and orbital moments", "method": {"name": "r²SCAN with spin–orbit coupling, in the projected form, by second variation", "program": "dft", "known_error": "On insulators with first-row d³ or high-spin d⁵ ions in our tests, it missed the measured anisotropy by up to 0.35 meV per magnetic atom. On eight of those in the DFT code, second variation missed by up to 0.13 meV, which was half of that crystal's measured value, and gave the wrong sign for one with a tiny anisotropy. r²SCAN has no unique form for spins that can tilt. On 60 random magnets with small cells, in the DFT code but with older PAW data and coarser k-meshes, the spin–orbit part in its multicollinear form, which we trust less, differed from the projected form's by a median of 21%, and had the other sign for 6. In the projected form, second variation came within 10% of self-consistent runs for 56 of the 58 of those that had both."}, "notes": ["The anisotropy is for 0 K, and includes the dipolar energy. We haven't tested the orbital moments against measurements.", "An element's sites are numbered as they come in the structure.", "The remaining notes are on the crystal's structure and ground state.", "A real form can lie above another if it is made at high pressure or temperature. DFT can also misrank two forms, as r²SCAN puts rutile above anatase, and hcp Co above bcc.", "r²SCAN can choose the wrong magnetic order, or give one to a crystal that really has none."], "caution": "Some of these results are doubtful; see the notes after them.", "structure": {"cell": {"a": 3.529, "c": 20.385}, "sites": [["Ag", "3a", 0, 0, 0], ["Cr", "3a", 0, 0, 0.1536], ["S", "3a", 0, 0, 0.4207], ["S", "3a", 0, 0, 0.8816]], "relaxed_in": "r²SCAN", "starting_structure": "a measured one from the Crystallography Open Database"}, "values": {"anisotropy_constant_MJ_per_m3": -0.35, "anisotropy_energy_meV_per_magnetic_atom": -0.16, "easy_plane_at_right_angles_to": "c", "direction_is_clear_of_the_known_error": false, "orbital_moments_μB": {"spins along c": {"Cr": -0.016}, "spins along a": {"Cr": -0.02}}}, "measured": ["The measured direction of the moments is in the basal plane, along a row of nearest Cr atoms, in a monoclinically distorted phase, at 1.5 K, by neutron diffraction, on a powder (Damay et al., arXiv:1009.2616, 2010).", "A measured direction is that of the real order, which may not be the calculated one, and can change with temperature."], "ground_state": {"method": "r²SCAN", "program": "dft", "energy_above_hull_meV_per_atom": 13, "magnetic_order": "antiferromagnetic"}, "notes_on_the_results": {"notes": ["In the calculated order, spins are parallel out to 7.06 Å, and opposed in all of the Cr–Cr pairs at 7.09 Å and in all at 7.92 Å. The real crystal's pattern can be another.", "Spin–orbit coupling is added to the collinear state by second variation. In r²SCAN the spin moments within atomic spheres are Cr ±2.75, S1 ±0.04, S2 ±0.07 μB. Without spin–orbit coupling, and on a rough k-mesh, the gap is about 1.6 eV.", "The spins come out lying in the plane at right angles to c. Along c they cost 0.159 meV per magnetic atom more, so K = −0.347 MJ/m³. In our tests on insulators semilocal functionals have missed by as much as this K, so which direction is easiest is in some doubt.", "In meV per magnetic atom, the energy along a less that along c is made of −0.069 from spin–orbit coupling in second variation and −0.090 from the dipolar fields between the atoms (without a sample's shape). Half the change in each element's spin–orbit energy is Ag −0.024, Cr −0.043, S −0.002. That splits what two elements cause together equally between them, and would add up to the first part if second order were exact.", "Orbital moments are means over a site's atoms, projected on orthogonalised (Löwdin) atomic orbitals, in second variation, and positive where parallel to the atom's spin.", "The dipolar part is summed over the spin density of the run without spin–orbit coupling. It leaves out each atom's field on itself, taking an atom to be all the points that lie nearest to it. With touching spheres as the atoms, it would be −0.088 meV per magnetic atom, in place of −0.090.", "In its projected form, r²SCAN sees the spin density only along the direction that is being tested, so a tilt of the spins away from that direction has no exchange field.", "The finest k-mesh has 800 points, with a smearing of 0.05 eV. The directions are compared by their free energies at that smearing. The PAW data and the cutoff, of 528 eV, are the defaults of the DFT code.", "The remaining notes are on the crystal's structure and ground state.", "The crystal lies 13 meV per atom above another structure of this formula, one built by analogy with a form of AuCrS₂, in space group R-3m.", "Without a U, the gap in r²SCAN of a compound with moments on an open d shell can be several times too narrow."]}, "run_times": {"this_property": ["r²SCAN single point (8 atoms, 100 k-points, spin-polarised): 9 s on 4 vCPUs (Intel Xeon).", "NumPy and SciPy, dipolar sum over the spin density: 4 s on 4 vCPUs (Intel Xeon).", "r²SCAN single point with force-theorem magnetic anisotropy, continued from the converged state, 2 runs (8 atoms, 100 k-points, spin-polarised): 23 s and 74 s (800-point k-mesh for the non-self-consistent bands) on 4 vCPUs (Intel Xeon).", "Together these used 7.3 vCPU-minutes."]}}